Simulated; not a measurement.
{"material": "amorphous Si₄₈Ta₃₁Al₁₂Ti₉ oxide", "family": "silicate, aluminate and oxynitride glasses", "design": {"Al": 12, "Mg": 0, "Sr": 0, "La": 0, "Y": 0, "Sc": 0, "Ta": 31, "Ti": 9, "nitrogen": 0}, "nominal_atomic_percent": {"Si": 15.51, "Ta": 10.02, "Al": 3.88, "Ti": 2.91, "O": 67.69}, "method": "A learned potential (a NEP fitted to r²SCAN) cooled 16 melts of about 400 atoms from 3613 K at 7 K/ps in LAMMPS. Anions were kept from pairing in the melts, and any percentage of N in the name is of the anions. The densities and neighbours are the potential's, at 300 K, over the 16 that stayed amorphous. The mean coordination counts the anions around a cation, which lie within 2.4 Å of Al, 2.1 Å of Si, 2.6 Å of Ta and 2.55 Å of Ti. The neighbours are counted in the same way. The rest are means over small cells, which the potential quenched faster. r²SCAN in the DFT code relaxed the atoms without spin, in a cell whose volume the potential had set, and HSE06 was run on the result. A gap lies between a cell's highest filled and lowest empty levels at Γ, so tail and defect states count. The formation energy is from the elements' crystals and O₂ and N₂ molecules, with no correction. The quench is many orders of magnitude faster than any real melt's, and the glass has no hydrogen or pores, so a deposited film may be denser or lighter. This composition may crystallise or unmix when it is really melted.", "check_against_measurements": {"summary": "This method's density was compared with 56 measurements on bulk silicate, aluminate and oxynitride glasses, of which 23 were new after the potential's last refit. It was 4% low on average and 11% low at worst, in the only glass with Ta, and a change between two glasses was off by 3.7% (root mean square). Only one glass had Ti, and every one with nitrogen also had Mg, Sr, Sc, Y or La. The number density is the same quantity over the known mean mass, so it has the same errors. No deposited film was compared, and nor was any gap, formation energy or coordination number.", "properties": {"density": {"bar": "met", "least_change_taken_as_resolved": "8%"}, "number density": {"bar": "met", "least_change_taken_as_resolved": "8%"}}}, "density_g_per_cm3": {"mean": 3.806, "standard_error": 0.016}, "atoms_per_nm3": {"mean": 64.12, "standard_error": 0.256}, "mean_coordination": {"mean": 4.435, "standard_error": 0.01}, "formation_energy_ev_per_atom": {"mean": -2.956, "standard_error": 0.006}, "r2scan_gap_ev": {"mean": 3.493, "standard_error": 0.171}, "hse06_gap_ev": {"mean": 4.786, "standard_error": 0.158}, "each_glass_density_g_per_cm3": [3.845, 3.734, 3.869, 3.781, 3.844, 3.848, 3.893, 3.786, 3.772, 3.904, 3.829, 3.738, 3.836, 3.752, 3.802, 3.664], "neighbours": {"Al": {"O": {"number": 4.096, "distance_angstrom": 1.777}}, "Si": {"O": {"number": 4.0, "distance_angstrom": 1.626}}, "Ta": {"O": {"number": 5.183, "distance_angstrom": 1.96}}, "Ti": {"O": {"number": 4.629, "distance_angstrom": 1.905}}}, "small_cells": {"asked": 6, "relaxed": 6, "with_hse06": 6, "whose_relaxation_ended_early": 0, "with_crystalline_order": 0}, "run_times": ["a learned potential's quench at 7 K/ps in LAMMPS, 4 melts to a run, 4 runs (399 to 403 atoms): 2,616 to 2,755 s each on 4 vCPUs (Intel Xeon).", "a learned potential's quench of 6 small cells in LAMMPS (80 atoms): 174 s on 4 vCPUs (AMD EPYC).", "r²SCAN relaxation, 6 runs (80 to 84 atoms): 32 to 125 s each on 16 vCPUs (AMD EPYC, Intel Xeon).", "r²SCAN single point, 6 runs (80 to 84 atoms): 7 to 18 s each on 16 vCPUs (AMD EPYC, Intel Xeon).", "HSE06 single point, 6 runs (80 to 84 atoms): 19 to 54 s each on 16 vCPUs (AMD EPYC, Intel Xeon)."]}